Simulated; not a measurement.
{"material": "amorphous TiO₂ on InGaSb₂", "family": "amorphous insulators on silicon, germanium and other cubic channels", "design": {"channel": "InGaSb2", "host": "Ti", "guest": null, "share": 0.4, "nitrogen": 0}, "what": "one periodic stack of amorphous TiO₂ and InGaSb₂(001), with two interfaces", "formula": "Ga24In24Ti56O124Sb40", "method": "A stack is periodic, with two abrupt interfaces on InGaSb₂(001), and has no native oxide, interlayer, hydrogen or fixed charge. Both of the channel's faces end in Ga and In. The insulator has just enough extra anions to take the electrons of the faces' cut bonds. The channel is an unstrained, ordered cell of eight atoms, and not a random alloy. The insulator was melted and quenched between the faces by the learned potential PET-MAD, with every mass set to 25 u, under restraints that keep the channel whole, its back bonds free of anions, the anions apart and the film unpolarised. Then r²SCAN relaxed it for up to about eight steps at one k-point, with the channel's inner planes held, and lined up the two sides by the potentials at their atoms. The insulator's edges are medians over 6 cells of the glass alone, which PET-MAD quenched and r²SCAN relaxed. They are from PBE0 with 1/ε∞ of exact exchange, in one snapshot of PET-MAD's zero-point and 300 K vibrations. The channel's edges are HSE06's at r²SCAN's lattice, with the valence edge raised as spin–orbit coupling raises r²SCAN's. The code is our DFT code, but for the channel's lattice and spin–orbit shift and the glass's ε∞, which are VASP's.", "check_against_measurements": {"summary": "This method failed its check, against internal photoemission from one group on 12 channels and photoemission from seven groups on silicon. Between channels, a change in the insulator's conduction edge over the channel's valence edge was 0.68 eV off (root mean square), where 0.5 was allowed and predicting no change gives 0.70. A change of insulator was 0.69 eV off for electrons, against 0.64, and 0.87 for holes, against 0.92. Without silica, both were about twice as far off as predicting no change. Against internal photoemission, the conduction edges of insulators other than silica lay 0.5 eV too low on silicon, on average, and 0.5 eV too high on germanium. Barriers for holes were 0.7 eV too high on average, and Al₂O₃'s and HfO₂'s on silicon 0.9 to 2.3 eV too high. Nine of the alloy channels weren't compared, SiGe among them. The channel's gap, which the barrier for electrons subtracts, is unchecked, as are the density, the permittivity and the bonds.", "properties": {}}, "caveats": ["The potential feels no long-range field, and it sets where the ions near the interface end up, and so the interface's dipole. Melting eight pairs again in r²SCAN moved their mean barriers by up to 0.7 eV, and the standard errors leave that out.", "A stack has a gap if r²SCAN gives it over 0.3 eV at its one k-point. The others are averaged in, and the mean is unsound if they are the majority.", "By our own rule, a cell is partly crystallised if its cations' strongest Bragg peak is over half a perfect crystal's. Glassy ones have 0.15 to 0.4 of it, and some lie between.", "The hybrid's gaps of these glasses can miss those of real films by about 2 eV either way. Silica's is 9.9 eV against a measured 8.9 (Afanas'ev and Stesmans, 2000)."], "caution": "Some of these results are doubtful; see the notes after them.", "this_stack": {"electron_barrier_ev": 1.508, "hole_barrier_ev": 3.031, "r2scan_gap_at_one_k_point_ev": 1.066}, "mean_of_all_stacks": {"electron_barrier_ev": 1.469, "hole_barrier_ev": 3.071, "percent_with_a_gap": 100.0}, "partly_crystallised": false, "strongest_bragg_peak_of_the_cations": 0.204, "mean_atom_of_the_channel_faces": {"bonds_to_insulator_anions": 2.125, "bonds_to_insulator_cations": 0.25, "bonds_along_the_face": 0.0, "share_with_under_four_bonds": 0.0}, "largest_force_left_ev_angstrom": 0.064, "quench_ps": 14.1, "structure_from_learned_potential": {"lattice_angstrom": [[12.697, 0.0, 0.0], [0.0, 12.697, 0.0], [0.0, 0.0, 31.698]], "sites_fractional": [["Ga", 0.953, 0.9959, 0.5053], ["In", 0.245, 0.246, 0.5151], ["Ga", 0.0449, 0.5133, 0.5021], ["In", 0.2229, 0.7336, 0.5026], ["Ga", 0.5163, 0.0228, 0.503], ["In", 0.7132, 0.2406, 0.5053], ["Ga", 0.4895, 0.5191, 0.4981], ["In", 0.7749, 0.77, 0.4882], ["Sb", 0.1258, 0.3645, 0.4539], ["Sb", 0.3704, 0.1204, 0.4549], ["Sb", 0.0996, 0.8813, 0.4576], ["Sb", 0.3789, 0.6434, 0.4481], ["Sb", 0.5954, 0.3729, 0.452], ["Sb", 0.8652, 0.1324, 0.4527], ["Sb", 0.6151, 0.8845, 0.4497], ["Sb", 0.8993, 0.6167, 0.4505], ["Ga", 0.9979, 0.2486, 0.4027], ["In", 0.2442, 0.9934, 0.4033], ["Ga", 0.0007, 0.7508, 0.4012], ["In", 0.2525, 0.5006, 0.402], ["Ga", 0.49, 0.2432, 0.4023], ["In", 0.7499, 0.0017, 0.3992], ["Ga", 0.503, 0.7558, 0.3993], ["In", 0.7449, 0.4944, 0.4044], ["Sb", 0.1164, 0.125, 0.3505], ["Sb", 0.3836, 0.375, 0.3505], ["Sb", 0.1164, 0.625, 0.3505], ["Sb", 0.3836, 0.875, 0.3505], ["Sb", 0.6164, 0.125, 0.3505], ["Sb", 0.8836, 0.375, 0.3505], ["Sb", 0.6164, 0.625, 0.3505], ["Sb", 0.8836, 0.875, 0.3505], ["Ga", 0.0, 0.0, 0.3004], ["In", 0.25, 0.25, 0.3004], ["Ga", 0.0, 0.5, 0.3004], ["In", 0.25, 0.75, 0.3004], ["Ga", 0.5, 0.0, 0.3004], ["In", 0.75, 0.25, 0.3004], ["Ga", 0.5, 0.5, 0.3004], ["In", 0.75, 0.75, 0.3004], ["Sb", 0.1164, 0.375, 0.2504], ["Sb", 0.3836, 0.125, 0.2504], ["Sb", 0.1164, 0.875, 0.2504], ["Sb", 0.3836, 0.625, 0.2504], ["Sb", 0.6164, 0.375, 0.2504], ["Sb", 0.8836, 0.125, 0.2504], ["Sb", 0.6164, 0.875, 0.2504], ["Sb", 0.8836, 0.625, 0.2504], ["Ga", 0.0, 0.25, 0.2003], ["In", 0.25, 0.0, 0.2003], ["Ga", 0.0, 0.75, 0.2003], ["In", 0.25, 0.5, 0.2003], ["Ga", 0.5, 0.25, 0.2003], ["In", 0.75, 0.0, 0.2003], ["Ga", 0.5, 0.75, 0.2003], ["In", 0.75, 0.5, 0.2003], ["Sb", 0.1164, 0.125, 0.1502], ["Sb", 0.3836, 0.375, 0.1502], ["Sb", 0.1164, 0.625, 0.1502], ["Sb", 0.3836, 0.875, 0.1502], ["Sb", 0.6164, 0.125, 0.1502], ["Sb", 0.8836, 0.375, 0.1502], ["Sb", 0.6164, 0.625, 0.1502], ["Sb", 0.8836, 0.875, 0.1502], ["Ga", 0.0061, 0.9962, 0.1002], ["In", 0.2535, 0.2471, 0.0982], ["Ga", 0.0, 0.5, 0.1004], ["In", 0.2381, 0.7609, 0.0971], ["Ga", 0.4993, 0.9993, 0.1001], ["In", 0.7485, 0.2512, 0.0969], ["Ga", 0.5005, 0.4958, 0.0987], ["In", 0.7523, 0.7456, 0.0984], ["Sb", 0.124, 0.3839, 0.0515], ["Sb", 0.3776, 0.1124, 0.0458], ["Sb", 0.1247, 0.9014, 0.0417], ["Sb", 0.3712, 0.6222, 0.0527], ["Sb", 0.6117, 0.3736, 0.045], ["Sb", 0.9059, 0.1328, 0.0514], ["Sb", 0.6165, 0.8792, 0.0519], ["Sb", 0.8986, 0.631, 0.0492], ["Ga", 0.0391, 0.2501, 0.9983], ["In", 0.2534, 0.0414, 0.9742], ["Ga", 0.9806, 0.7922, 0.9991], ["In", 0.2233, 0.5303, 0.9955], ["Ga", 0.4844, 0.241, 0.9965], ["In", 0.7812, 0.9918, 0.0089], ["Ga", 0.4651, 0.7741, 0.0104], ["In", 0.7481, 0.5239, 0.0024], ["O", 0.2605, 0.0364, 0.7511], ["O", 0.7348, 0.6007, 0.6803], ["Ti", 0.3383, 0.1833, 0.7442], ["O", 0.5234, 0.9026, 0.6452], ["Ti", 0.7742, 0.032, 0.7238], ["O", 0.6252, 0.5379, 0.907], ["Ti", 0.1171, 0.0928, 0.7595], ["O", 0.9478, 0.8256, 0.8259], ["O", 0.4732, 0.4576, 0.665], ["O", 0.5302, 0.3866, 0.8072], ["O", 0.7237, 0.1544, 0.6008], ["O", 0.1632, 0.1933, 0.9757], ["O", 0.9224, 0.4805, 0.8932], ["Ti", 0.7931, 0.0474, 0.629], ["O", 0.8206, 0.7679, 0.6279], ["O", 0.9795, 0.3063, 0.7163], ["O", 0.384, 0.5047, 0.5385], ["O", 0.3594, 0.6164, 0.882], ["Ti", 0.8023, 0.2895, 0.942], ["O", 0.1727, 0.8162, 0.7435], ["O", 0.3311, 0.2972, 0.6305], ["O", 0.7953, 0.6472, 0.94], ["Ti", 0.3069, 0.9016, 0.7558], ["O", 0.1036, 0.0501, 0.6228], ["Ti", 0.5818, 0.6505, 0.9409], ["O", 0.0893, 0.2638, 0.6509], ["O", 0.3678, 0.0189, 0.8533], ["Ti", 0.546, 0.2515, 0.8172], ["O", 0.9977, 0.6737, 0.8799], ["O", 0.318, 0.558, 0.7226], ["O", 0.0229, 0.7889, 0.9422], ["Ti", 0.1978, 0.3278, 0.6175], ["O", 0.3955, 0.7303, 0.6414], ["Ti", 0.4171, 0.6947, 0.8396], ["O", 0.7804, 0.3398, 0.5469], ["Ti", 0.1859, 0.3423, 0.8133], ["Ti", 0.124, 0.3236, 0.7088], ["O", 0.1803, 0.0615, 0.8547], ["Ti", 0.4457, 0.3242, 0.666], ["O", 0.2522, 0.8638, 0.8096], ["Ti", 0.9253, 0.2887, 0.6534], ["O", 0.4507, 0.708, 0.9544], ["Ti", 0.5809, 0.4583, 0.8555], ["O", 0.7629, 0.4289, 0.948], ["O", 0.7401, 0.1724, 0.9632], ["O", 0.7297, 0.7407, 0.5517], ["Ti", 0.6683, 0.2302, 0.6444], ["Ti", 0.2723, 0.5459, 0.5667], ["O", 0.8642, 0.8878, 0.5232], ["O", 0.0159, 0.8507, 0.6748], ["O", 0.5353, 0.9928, 0.9107], ["O", 0.4402, 0.4241, 0.8867], ["O", 0.8101, 0.1667, 0.7368], ["Ti", 0.0394, 0.5645, 0.8469], ["O", 0.0299, 0.2038, 0.8816], ["O", 0.1841, 0.7066, 0.6629], ["O", 0.1641, 0.5837, 0.5204], ["Ti", 0.0993, 0.6576, 0.9277], ["O", 0.1804, 0.4258, 0.6714], ["O", 0.3596, 0.8495, 0.7067], ["Ti", 0.2989, 0.489, 0.8852], ["O", 0.7201, 0.1116, 0.8795], ["O", 0.1233, 0.8376, 0.8619], ["Ti", 0.2344, 0.5681, 0.7759], ["O", 0.4464, 0.2044, 0.8602], ["O", 0.6219, 0.6291, 0.9932], ["O", 0.315, 0.9041, 0.6093], ["O", 0.2795, 0.7036, 0.5653], ["O", 0.5673, 0.2522, 0.692], ["O", 0.2945, 0.1487, 0.9194], ["O", 0.8206, 0.95, 0.6787], ["O", 0.6797, 0.2177, 0.806], ["O", 0.375, 0.8238, 0.8785], ["Ti", 0.2296, 0.5647, 0.6808], ["Ti", 0.8738, 0.7979, 0.6775], ["O", 0.5792, 0.1463, 0.5285], ["O", 0.2671, 0.4664, 0.8214], ["O", 0.4389, 0.0993, 0.5999], ["Ti", 0.4906, 0.9374, 0.8635], ["O", 0.5372, 0.6591, 0.6871], ["O", 0.6881, 0.0979, 0.6744], ["O", 0.0705, 0.3952, 0.8448], ["O", 0.8674, 0.3193, 0.7979], ["O", 0.8354, 0.8403, 0.8944], ["O", 0.8421, 0.2865, 0.8861], ["O", 0.5855, 0.9912, 0.8273], ["Ti", 0.8244, 0.4581, 0.7923], ["O", 0.5342, 0.6, 0.836], ["O", 0.636, 0.0131, 0.7451], ["O", 0.7219, 0.4622, 0.8381], ["O", 0.678, 0.618, 0.7716], ["Ti", 0.2384, 0.291, 0.9365], ["O", 0.7794, 0.3052, 0.6589], ["Ti", 0.4463, 0.9565, 0.6006], ["O", 0.0017, 0.0993, 0.7307], ["O", 0.0715, 0.1988, 0.7955], ["Ti", 0.0831, 0.7325, 0.7104], ["Ti", 0.0452, 0.9227, 0.6242], ["O", 0.1608, 0.3968, 0.7606], ["O", 0.4821, 0.9339, 0.5462], ["O", 0.1264, 0.6315, 0.807], ["O", 0.3117, 0.5573, 0.6261], ["O", 0.7591, 0.6525, 0.8576], ["O", 0.441, 0.9185, 0.7769], ["Ti", 0.0933, 0.8347, 0.7983], ["O", 0.9144, 0.4445, 0.6448], ["Ti", 0.8042, 0.8542, 0.5797], ["O", 0.6037, 0.3155, 0.8788], ["O", 0.0726, 0.9758, 0.7943], ["O", 0.3873, 0.303, 0.9586], ["O", 0.1233, 0.829, 0.5972], ["Ti", 0.8624, 0.5396, 0.6847], ["O", 0.6155, 0.5682, 0.5182], ["O", 0.9118, 0.1385, 0.6392], ["O", 0.5819, 0.8084, 0.7301], ["Ti", 0.8665, 0.4179, 0.5778], ["Ti", 0.4782, 0.2867, 0.9064], ["Ti", 0.9801, 0.8412, 0.8852], ["Ti", 0.0359, 0.1563, 0.5932], ["Ti", 0.0005, 0.3471, 0.8949], ["O", 0.8458, 0.9578, 0.7643], ["O", 0.9884, 0.7767, 0.7549], ["O", 0.1058, 0.3574, 0.9321], ["Ti", 0.0261, 0.0912, 0.8496], ["O", 0.535, 0.7947, 0.831], ["Ti", 0.5498, 0.1252, 0.7208], ["Ti", 0.7644, 0.808, 0.9385], ["O", 0.7908, 0.7691, 0.725], ["O", 0.9507, 0.2922, 0.5951], ["O", 0.8438, 0.8394, 0.9899], ["O", 0.1297, 0.5984, 0.7261], ["O", 0.8937, 0.1232, 0.8187], ["Ti", 0.3, 0.1532, 0.8612], ["O", 0.9346, 0.2894, 0.9608], ["O", 0.9116, 0.9457, 0.603], ["Ti", 0.6528, 0.0803, 0.9271], ["Ti", 0.4785, 0.8055, 0.6831], ["O", 0.7142, 0.9496, 0.5946], ["Ti", 0.6658, 0.6806, 0.7206], ["O", 0.1621, 0.2252, 0.5735], ["O", 0.8397, 0.4773, 0.7349], ["O", 0.9478, 0.6614, 0.6861], ["O", 0.5461, 0.1895, 0.9456], ["O", 0.2473, 0.9266, 0.9251], ["O", 0.4856, 0.1787, 0.7706], ["Ti", 0.8557, 0.826, 0.7797], ["Ti", 0.7887, 0.5465, 0.8997], ["O", 0.5511, 0.6073, 0.6007], ["Ti", 0.3321, 0.8012, 0.9386], ["O", 0.2298, 0.7079, 0.9465], ["O", 0.7155, 0.8153, 0.8005], ["O", 0.1547, 0.5565, 0.8877], ["O", 0.2548, 0.3062, 0.8765], ["O", 0.2824, 0.2231, 0.8023], ["Ti", 0.6692, 0.6101, 0.5677], ["Ti", 0.2444, 0.9248, 0.8644], ["O", 0.3909, 0.2731, 0.5418], ["Ti", 0.2579, 0.7748, 0.6152], ["O", 0.1883, 0.433, 0.5793], ["O", 0.3378, 0.6613, 0.795], ["O", 0.3691, 0.3, 0.7163], ["O", 0.0748, 0.5826, 0.9729], ["O", 0.2758, 0.4524, 0.9404], ["Ti", 0.5813, 0.9005, 0.7819], ["Ti", 0.6574, 0.6892, 0.8232], ["O", 0.9583, 0.4804, 0.5444], ["O", 0.7155, 0.9614, 0.9499], ["O", 0.1918, 0.203, 0.724], ["O", 0.5485, 0.2896, 0.6141], ["O", 0.9265, 0.5392, 0.8095], ["Ti", 0.4626, 0.5949, 0.6432], ["O", 0.3645, 0.8682, 0.9883], ["O", 0.7683, 0.5274, 0.5879], ["Ti", 0.789, 0.2005, 0.8422], ["O", 0.424, 0.095, 0.7044], ["Ti", 0.9282, 0.2134, 0.762], ["Ti", 0.4891, 0.2095, 0.5707], ["O", 0.6317, 0.7735, 0.92], ["O", 0.9991, 0.0884, 0.5462], ["O", 0.9879, 0.9866, 0.885]]}, "structure_after_r2scan": {"lattice_angstrom": [[12.697, 0.0, 0.0], [0.0, 12.697, 0.0], [0.0, 0.0, 31.698]], "sites_fractional": [["Ga", 0.9644, 0.9948, 0.5042], ["In", 0.2555, 0.2464, 0.5136], ["Ga", 0.0533, 0.5165, 0.5017], ["In", 0.2322, 0.735, 0.5016], ["Ga", 0.5262, 0.0199, 0.5026], ["In", 0.7233, 0.239, 0.504], ["Ga", 0.4988, 0.5205, 0.4966], ["In", 0.7825, 0.771, 0.4877], ["Sb", 0.1309, 0.365, 0.4544], ["Sb", 0.3766, 0.1178, 0.4554], ["Sb", 0.1053, 0.8784, 0.4569], ["Sb", 0.3856, 0.6448, 0.4476], ["Sb", 0.5998, 0.3704, 0.452], ["Sb", 0.8731, 0.1321, 0.4527], ["Sb", 0.6213, 0.8825, 0.4496], ["Sb", 0.9036, 0.6166, 0.4505], ["Ga", 0.0013, 0.2514, 0.4024], ["In", 0.2464, 0.9949, 0.4032], ["Ga", 0.0013, 0.751, 0.4004], ["In", 0.2547, 0.502, 0.4022], ["Ga", 0.4916, 0.2438, 0.4017], ["In", 0.7532, 0.0046, 0.3991], ["Ga", 0.5059, 0.7581, 0.3983], ["In", 0.7467, 0.4953, 0.4044], ["Sb", 0.1164, 0.125, 0.3505], ["Sb", 0.3836, 0.375, 0.3505], ["Sb", 0.1164, 0.625, 0.3505], ["Sb", 0.3836, 0.875, 0.3505], ["Sb", 0.6164, 0.125, 0.3505], ["Sb", 0.8836, 0.375, 0.3505], ["Sb", 0.6164, 0.625, 0.3505], ["Sb", 0.8836, 0.875, 0.3505], ["Ga", 0.0, 0.0, 0.3004], ["In", 0.25, 0.25, 0.3004], ["Ga", 0.0, 0.5, 0.3004], ["In", 0.25, 0.75, 0.3004], ["Ga", 0.5, 0.0, 0.3004], ["In", 0.75, 0.25, 0.3004], ["Ga", 0.5, 0.5, 0.3004], ["In", 0.75, 0.75, 0.3004], ["Sb", 0.1164, 0.375, 0.2504], ["Sb", 0.3836, 0.125, 0.2504], ["Sb", 0.1164, 0.875, 0.2504], ["Sb", 0.3836, 0.625, 0.2504], ["Sb", 0.6164, 0.375, 0.2504], ["Sb", 0.8836, 0.125, 0.2504], ["Sb", 0.6164, 0.875, 0.2504], ["Sb", 0.8836, 0.625, 0.2504], ["Ga", 0.0, 0.25, 0.2003], ["In", 0.25, 0.0, 0.2003], ["Ga", 0.0, 0.75, 0.2003], ["In", 0.25, 0.5, 0.2003], ["Ga", 0.5, 0.25, 0.2003], ["In", 0.75, 0.0, 0.2003], ["Ga", 0.5, 0.75, 0.2003], ["In", 0.75, 0.5, 0.2003], ["Sb", 0.1164, 0.125, 0.1502], ["Sb", 0.3836, 0.375, 0.1502], ["Sb", 0.1164, 0.625, 0.1502], ["Sb", 0.3836, 0.875, 0.1502], ["Sb", 0.6164, 0.125, 0.1502], ["Sb", 0.8836, 0.375, 0.1502], ["Sb", 0.6164, 0.625, 0.1502], ["Sb", 0.8836, 0.875, 0.1502], ["Ga", 0.0009, 0.0037, 0.0988], ["In", 0.253, 0.2468, 0.0985], ["Ga", 0.001, 0.499, 0.1001], ["In", 0.2423, 0.7566, 0.0978], ["Ga", 0.5008, 0.9987, 0.1015], ["In", 0.755, 0.2449, 0.097], ["Ga", 0.5014, 0.4949, 0.0992], ["In", 0.7558, 0.7418, 0.0992], ["Sb", 0.1208, 0.3774, 0.0496], ["Sb", 0.3798, 0.1118, 0.0481], ["Sb", 0.1235, 0.8962, 0.0436], ["Sb", 0.3731, 0.6184, 0.0511], ["Sb", 0.6111, 0.3655, 0.0471], ["Sb", 0.9102, 0.1403, 0.0463], ["Sb", 0.6153, 0.8743, 0.0538], ["Sb", 0.8998, 0.6274, 0.0481], ["Ga", 0.0546, 0.2677, 0.9835], ["In", 0.2524, 0.0228, 0.9824], ["Ga", 0.987, 0.7845, 0.9986], ["In", 0.2284, 0.5181, 0.9955], ["Ga", 0.4894, 0.234, 0.9983], ["In", 0.7824, 0.9843, 0.0164], ["Ga", 0.4642, 0.7756, 0.0119], ["In", 0.744, 0.5125, 0.0077], ["O", 0.275, 0.0389, 0.75], ["O", 0.7486, 0.6022, 0.6781], ["Ti", 0.3523, 0.1843, 0.7402], ["O", 0.5363, 0.9083, 0.6459], ["Ti", 0.7847, 0.0317, 0.7226], ["O", 0.64, 0.5505, 0.9071], ["Ti", 0.1323, 0.0984, 0.7584], ["O", 0.9599, 0.8282, 0.8249], ["O", 0.4858, 0.4601, 0.6626], ["O", 0.5405, 0.382, 0.8118], ["O", 0.7369, 0.1548, 0.5984], ["O", 0.1793, 0.1866, 0.9717], ["O", 0.9379, 0.4872, 0.894], ["Ti", 0.8064, 0.0483, 0.6272], ["O", 0.8354, 0.7673, 0.6269], ["O", 0.9926, 0.3088, 0.7148], ["O", 0.3946, 0.5075, 0.538], ["O", 0.3733, 0.6146, 0.8822], ["Ti", 0.7941, 0.3037, 0.9348], ["O", 0.1852, 0.8195, 0.7435], ["O", 0.3433, 0.2997, 0.6286], ["O", 0.8171, 0.6627, 0.9398], ["Ti", 0.3194, 0.9024, 0.7554], ["O", 0.1159, 0.0519, 0.6225], ["Ti", 0.5917, 0.6576, 0.9425], ["O", 0.1019, 0.2665, 0.6501], ["O", 0.3838, 0.0221, 0.8511], ["Ti", 0.5509, 0.2454, 0.8115], ["O", 0.0108, 0.6784, 0.8782], ["O", 0.3309, 0.5571, 0.7222], ["O", 0.0307, 0.7918, 0.9416], ["Ti", 0.2093, 0.3291, 0.6158], ["O", 0.4098, 0.7337, 0.6396], ["Ti", 0.4292, 0.693, 0.8397], ["O", 0.7975, 0.3397, 0.5437], ["Ti", 0.1965, 0.3412, 0.8132], ["Ti", 0.1363, 0.3286, 0.7079], ["O", 0.1967, 0.0697, 0.8549], ["Ti", 0.4592, 0.3265, 0.6626], ["O", 0.2633, 0.8692, 0.8092], ["Ti", 0.94, 0.2914, 0.6521], ["O", 0.4591, 0.7134, 0.9553], ["Ti", 0.5964, 0.4582, 0.8592], ["O", 0.7778, 0.4451, 0.9484], ["O", 0.7377, 0.1946, 0.9621], ["O", 0.7414, 0.7401, 0.5516], ["Ti", 0.682, 0.2323, 0.6418], ["Ti", 0.2821, 0.5486, 0.5654], ["O", 0.8737, 0.888, 0.5227], ["O", 0.0302, 0.8534, 0.6737], ["O", 0.5548, 0.9922, 0.9076], ["O", 0.4492, 0.4191, 0.8867], ["O", 0.8221, 0.1662, 0.7358], ["Ti", 0.0507, 0.5646, 0.8467], ["O", 0.0324, 0.2068, 0.8798], ["O", 0.1981, 0.711, 0.6628], ["O", 0.1726, 0.5871, 0.5206], ["Ti", 0.1116, 0.6616, 0.9264], ["O", 0.1918, 0.4297, 0.6702], ["O", 0.3726, 0.8475, 0.7065], ["Ti", 0.3103, 0.4867, 0.8843], ["O", 0.7395, 0.117, 0.8817], ["O", 0.1358, 0.8435, 0.861], ["Ti", 0.246, 0.5645, 0.7752], ["O", 0.4732, 0.2088, 0.86], ["O", 0.6327, 0.6296, 0.9938], ["O", 0.3257, 0.9079, 0.6094], ["O", 0.292, 0.7075, 0.564], ["O", 0.5789, 0.2514, 0.6886], ["O", 0.3236, 0.1593, 0.916], ["O", 0.8331, 0.9519, 0.6775], ["O", 0.6891, 0.2219, 0.8094], ["O", 0.3879, 0.8265, 0.8773], ["Ti", 0.2431, 0.5675, 0.68], ["Ti", 0.8883, 0.8007, 0.6762], ["O", 0.5898, 0.1439, 0.5273], ["O", 0.2786, 0.4651, 0.8211], ["O", 0.4528, 0.102, 0.6001], ["Ti", 0.506, 0.9387, 0.8613], ["O", 0.5506, 0.6606, 0.6849], ["O", 0.7003, 0.0992, 0.6719], ["O", 0.0804, 0.3969, 0.8446], ["O", 0.8787, 0.3239, 0.7934], ["O", 0.8471, 0.8522, 0.8948], ["O", 0.8487, 0.3031, 0.8794], ["O", 0.6018, 0.9917, 0.8246], ["Ti", 0.8335, 0.4617, 0.7904], ["O", 0.5466, 0.5981, 0.8362], ["O", 0.6453, 0.0118, 0.742], ["O", 0.7269, 0.4628, 0.8353], ["O", 0.6918, 0.6145, 0.7693], ["Ti", 0.2569, 0.2846, 0.9349], ["O", 0.7922, 0.3062, 0.6575], ["Ti", 0.4574, 0.9592, 0.6009], ["O", 0.0169, 0.102, 0.7298], ["O", 0.0888, 0.2051, 0.7945], ["Ti", 0.0968, 0.7348, 0.7097], ["Ti", 0.0584, 0.9245, 0.6229], ["O", 0.1745, 0.4008, 0.7599], ["O", 0.4945, 0.9342, 0.5472], ["O", 0.1371, 0.626, 0.8058], ["O", 0.3221, 0.562, 0.6251], ["O", 0.7706, 0.6552, 0.8573], ["O", 0.4543, 0.9139, 0.7768], ["Ti", 0.106, 0.8425, 0.7979], ["O", 0.9281, 0.445, 0.6436], ["Ti", 0.8171, 0.8539, 0.5789], ["O", 0.6282, 0.3337, 0.8976], ["O", 0.0851, 0.9833, 0.7945], ["O", 0.4013, 0.3076, 0.9603], ["O", 0.1362, 0.8305, 0.5959], ["Ti", 0.877, 0.5432, 0.6828], ["O", 0.6266, 0.5687, 0.5163], ["O", 0.9249, 0.1404, 0.6374], ["O", 0.5956, 0.8076, 0.7286], ["Ti", 0.8782, 0.4186, 0.5763], ["Ti", 0.4958, 0.2875, 0.9101], ["Ti", 0.9902, 0.8432, 0.8843], ["Ti", 0.0481, 0.1569, 0.5919], ["Ti", 0.0053, 0.3499, 0.8945], ["O", 0.8549, 0.9593, 0.7638], ["O", 0.0008, 0.7826, 0.7537], ["O", 0.1127, 0.3481, 0.9347], ["Ti", 0.0401, 0.0939, 0.8481], ["O", 0.55, 0.7923, 0.8306], ["Ti", 0.5617, 0.12, 0.7138], ["Ti", 0.7783, 0.8181, 0.9399], ["O", 0.8045, 0.7697, 0.7234], ["O", 0.9658, 0.2943, 0.5938], ["O", 0.8526, 0.8417, 0.9919], ["O", 0.1433, 0.6012, 0.7252], ["O", 0.9093, 0.1269, 0.8157], ["Ti", 0.3212, 0.1584, 0.8586], ["O", 0.932, 0.2931, 0.9524], ["O", 0.9241, 0.947, 0.6019], ["Ti", 0.6654, 0.0852, 0.9289], ["Ti", 0.4915, 0.8069, 0.6819], ["O", 0.7269, 0.9492, 0.5945], ["Ti", 0.6791, 0.6803, 0.7187], ["O", 0.1745, 0.2259, 0.5726], ["O", 0.8565, 0.4843, 0.7333], ["O", 0.9632, 0.6641, 0.685], ["O", 0.5462, 0.1755, 0.9482], ["O", 0.2627, 0.9356, 0.9243], ["O", 0.4994, 0.176, 0.7642], ["Ti", 0.8681, 0.8267, 0.7786], ["Ti", 0.8055, 0.5597, 0.903], ["O", 0.5618, 0.6104, 0.5982], ["Ti", 0.3453, 0.8066, 0.9366], ["O", 0.2403, 0.7175, 0.9422], ["O", 0.727, 0.8117, 0.7981], ["O", 0.1658, 0.5577, 0.8874], ["O", 0.2597, 0.3067, 0.8739], ["O", 0.3022, 0.2269, 0.8003], ["Ti", 0.6804, 0.6089, 0.5657], ["Ti", 0.2567, 0.9326, 0.8642], ["O", 0.4016, 0.2731, 0.5408], ["Ti", 0.2706, 0.7773, 0.6142], ["O", 0.2002, 0.4338, 0.5776], ["O", 0.3487, 0.6602, 0.7956], ["O", 0.3837, 0.302, 0.7131], ["O", 0.0898, 0.59, 0.9729], ["O", 0.2832, 0.448, 0.939], ["Ti", 0.5957, 0.8978, 0.7805], ["Ti", 0.6691, 0.6841, 0.8217], ["O", 0.97, 0.4888, 0.5459], ["O", 0.7296, 0.9729, 0.9535], ["O", 0.2056, 0.2072, 0.7223], ["O", 0.5627, 0.2924, 0.611], ["O", 0.9339, 0.5403, 0.8103], ["Ti", 0.4746, 0.5978, 0.6409], ["O", 0.3694, 0.8732, 0.9882], ["O", 0.7759, 0.5236, 0.5874], ["Ti", 0.8031, 0.1996, 0.8422], ["O", 0.4327, 0.095, 0.6992], ["Ti", 0.9393, 0.2147, 0.7612], ["Ti", 0.5013, 0.2098, 0.5688], ["O", 0.6441, 0.7829, 0.9254], ["O", 0.0117, 0.0866, 0.5456], ["O", 0.0022, 0.9899, 0.883]]}, "definitions": "The barrier for holes is the channel's valence edge less the insulator's, and that for electrons is the insulator's conduction edge less the channel's. By our own rule, the glass's valence edge passes over one filled level for every 20 anions, which in oxides usually puts it 0.2 to 0.7 eV under the highest, and with nitrogen can put it further. Its conduction edge passes over up to as many empty levels that are spread over fewer than ten atoms.", "notes_on_the_results": {"caveats": ["The channel has next to no gap in this calculation, and any that the real one has would lower the barrier for electrons."]}, "run_times": ["r²SCAN and HSE06 on the channel's crystal in our DFT code (8 atoms): 296 s on 16 vCPUs (Intel Xeon).", "melt, quench and vibrations of the glass with PET-MAD, 6 runs (105 atoms): 1,273 to 3,228 s each on 4 vCPUs (AMD EPYC, Intel Xeon).", "r²SCAN relaxation of the glass in our DFT code, 6 runs (105 atoms): 143 to 1,404 s each on 16 vCPUs (AMD EPYC, Intel Xeon).", "levels of the glass in our DFT code, once with HSE06 and twice with dielectric-dependent PBE0, 6 runs (105 atoms): 282 to 732 s each on 16 vCPUs (AMD EPYC).", "melt and quench of the insulator on the channel with PET-MAD, 10 runs (268 atoms): 802 to 1,639 s each on 16 vCPUs (AMD EPYC, Intel Xeon).", "r²SCAN relaxation of the stack in our DFT code, 10 runs (268 atoms): 388 to 1,316 s each on 16 vCPUs (AMD EPYC, Intel Xeon)."]}